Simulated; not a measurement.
{"formula": "MgZr2Rh5B2", "space_group": "P4/mbm", "property": "Bader charges", "method": {"name": "r²SCAN, with Bader's analysis of the density", "program": "our DFT code", "known_error": "In our tests on over 100 crystals, our DFT code's and VASP's mean charges of an element differed by 0.01 e in the median, and by about 0.3 e at most, in perchlorates, where our DFT code's match a calculation with all the electrons."}, "notes": ["Sites are numbered by element in the order of the structure's list, and are given only where an element's atoms differ by 0.05 e or more.", "A Bader charge is not an oxidation state: in a salt it's usually smaller, and in an alloy it also counts how the atoms share the space.", "Our own script averages the atoms' charges, and gives any maximum of the density on a bond between two like atoms of a non-metal or metalloid to those atoms.", "Electrons between the atoms, as in an electride, count as an atom's unless the density has a maximum there."], "structure": {"cell": {"a": 9.332, "c": 3.15}, "sites": [["Mg", "2a", 0, 0, 0], ["Zr", "4g", 0.176, 0.676, 0], ["Rh", "2c", 0, 0.5, 0.5], ["Rh", "8j", 0.0709, 0.2217, 0.5], ["B", "4g", 0.3768, 0.8768, 0]], "relaxed_in": "r²SCAN", "starting_structure": "a calculated one from the Alexandria database"}, "values": {"mean_charges_e": {"Mg": 1.58, "Zr": 1.75, "Rh": -0.96, "B": -0.15}, "charges_of_unlike_sites_e": {"Rh1": -0.62, "Rh2": -1.04}, "mean_basin_volumes_Å3": {"Mg": 5.1, "Zr": 12.7, "Rh": 18.3, "B": 7.6}}, "ground_state": {"method": "r²SCAN", "program": "our DFT code", "energy_above_hull_meV_per_atom": 21, "magnetic_order": "none"}, "run_times": {"this_property": ["Our DFT code, r²SCAN single point with Bader charges (20 atoms, 324 k-points): 17 s on 16 vCPUs (AMD EPYC)."]}}